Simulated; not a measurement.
{"formula": "RbLiTl2Te2", "space_group": "Pmc2_1", "property": "relaxed structure and formation energy", "method": {"name": "r²SCAN+rVV10", "program": "our DFT code"}, "notes": ["A learned potential took the relaxation's first steps, and DFT finished it. No distortion of lower symmetry was looked for, except any that an order of spins or orbitals brings, so the crystal may be unstable against one.", "The values with spin–orbit coupling rest on a further run, with no atom moved. All the others leave it out. In our tests on six compounds, our DFT code and VASP differed by 0.01 eV per atom on average in the coupling's effect on the formation energy.", "The hull is built from a list of measured and predicted phases of these elements, in the same method. Most of those were relaxed by a learned potential and then loosely by DFT, which in a few left the potential's cell as it was.", "Without spin–orbit coupling, which lowers free atoms of Tl, Pb, Bi and Po, the cohesive energy is too high.", "A label such as Tl1 counts that element's sites, in the structure's order.", "The formation energy is relative to bcc Rb, bcc Li, hcp Tl and trigonal Te.", "Our list of phases has no other structure of this formula, so none was compared.", "The gap in r²SCAN+rVV10 is typically 20 to 30% too narrow, by our tests.", "With spin–orbit coupling a gap in r²SCAN+rVV10 is usually too narrow, so it needn't be nearer the real one than the gap without."], "structure": {"cell": {"a": 4.798, "b": 11.075, "c": 7.831}, "sites": [["Rb", "2a", 0, 0.0173, 0], ["Li", "2b", 0.5, 0.2472, 0.4052], ["Tl", "2a", 0, 0.368, 0.6625], ["Tl", "2b", 0.5, 0.401, 0.0108], ["Te", "2a", 0, 0.2852, 0.2547], ["Te", "2b", 0.5, 0.1762, 0.7375]], "relaxed_in": "r²SCAN+rVV10", "before_relaxation": {"source": "a calculated one from the Alexandria database", "space_group": "Pmc2_1", "cell": {"a": 4.836, "b": 11.286, "c": 8.171}, "sites": [["Rb", "2a", 0, 0.0208, 0], ["Li", "2b", 0.5, 0.2447, 0.4131], ["Tl", "2a", 0, 0.3658, 0.6564], ["Tl", "2b", 0.5, 0.388, 0.0231], ["Te", "2a", 0, 0.2785, 0.2644], ["Te", "2b", 0.5, 0.1769, 0.7355]]}}, "values": {"formation_energy_eV_per_atom": -0.74, "energy_above_hull_meV_per_atom": 57, "cohesive_energy_eV_per_atom": 2.77, "band_gap_eV": 1.72, "gap_is_direct": false, "least_direct_gap_eV": 1.74, "density_g_per_cm3": 6.04, "volume_Å3_per_atom": 34.68, "magnetic_order": "none", "formation_energy_with_spin_orbit_eV_per_atom": -0.706, "band_gap_with_spin_orbit_eV": 1.43, "least_direct_gap_with_spin_orbit_eV": 1.46, "dimensions_of_bonding": 3, "is_polar": true, "nearest_neighbours_Å": {"Li–Te": 2.71, "Tl–Te": 3.26, "Rb–Te": 3.57}, "neighbours": {"Rb": "6 Te at 3.57 to 3.86 Å and 2 Li at 3.86 Å [RbTe₆ octahedron, angles 75 to 102°]", "Li": "3 Te (2 at 2.71 and 1 at 2.72 Å) and 3 Tl (2 at 3.41 and 1 at 3.53 Å) [LiTe₃ trigonal plane]", "Tl1": "3 Te (2 at 3.26 and 1 at 3.32 Å), 2 Li at 3.41 Å and 4 Tl (2 at 3.65 and 2 at 3.70 Å) [1 more Te at 3.91 Å]", "Tl2": "3 Te (1 at 3.28 and 2 at 3.32 Å), 1 Li at 3.53 Å and 4 Tl (2 at 3.65 and 2 at 3.70 Å)", "Te1": "2 Li at 2.71 Å (125° apart), 3 Tl at 3.32 Å and 2 Rb at 3.57 and 3.86 Å", "Te2": "1 Li at 2.72 Å, 3 Tl (2 at 3.26 and 1 at 3.28 Å) and 4 Rb (2 at 3.62 and 2 at 3.72 Å)"}, "shortest_distances_of_other_pairs_Å": {"Rb–Rb": 3.93}, "lowest_mixture_of_other_formulas": [{"formula": "Tl2Te", "space_group": "C2/c", "share_of_atoms": 0.5, "formation_energy_eV_per_atom": -0.342, "structure_is_from": "the Materials Project"}, {"formula": "RbLiTe", "space_group": "P4/nmm", "share_of_atoms": 0.5, "formation_energy_eV_per_atom": -1.252, "structure_is_by_analogy": true}], "energy_above_that_mixture_meV_per_atom": 57}, "notes_on_the_results": {"notes": ["Through its 3 Te, Li shares edges with 3 Tl, and corners with 2 Li (Li–Te–Li 125°) and 3 Tl. Through its 3 Te, Tl1 shares edges with 2 Li, and corners with 6 Tl (Tl–Te–Tl 68 to 116°). Through its 3 Te, Tl2 shares an edge with 1 Li, and corners with 3 Li and 6 Tl (Tl–Te–Tl 68 to 116°). That count leaves out Rb.", "No moments survive from a start with parallel spins.", "The band gap is indirect, from the zone-boundary point k = (0.5, 0.5, 0) to the zone-boundary point k = (0.5, 0, 0.5). The least direct gap lies at the zone-boundary point k = (0, 0.5, 0). Here k is in the reciprocal axes of the conventional cell."], "on_the_method": {"known_error": "On compounds with a large volume per atom in our tests, it missed measured formation enthalpies by 0.06 eV per atom and volumes by 1.7% on average. Its competing phases and elements may have used any of our builds. Put on one zero, their energies agreed within 0.13 meV per atom in nine of ten, but about one magnetic run in fifty ended in another state."}}, "run_times": {"relaxation_and_ground_state": ["The learned potential PET-MAD, first guess at the structure, which DFT may not use (12 atoms): 12 s on 4 vCPUs (Intel Xeon).", "Our DFT code, r²SCAN+rVV10 single point, 2 runs (12 atoms): 13 s (16 k-points) and 43 s (24 k-points, spin-polarised) on 4 vCPUs (Intel Xeon).", "Our DFT code, r²SCAN+rVV10 relaxation (12 atoms, 24 k-points, 10 steps): 65 s on 4 vCPUs (Intel Xeon).", "Our DFT code, r²SCAN+rVV10 relaxation (12 atoms, 96 k-points, 2 steps): 16 s on 16 vCPUs (Intel Xeon).", "Our DFT code, r²SCAN+rVV10 single point with band energies, 3 runs (12 atoms, 24 k-points): from 11 s (bands at 29 k-points) to 20 s (bands at 53 k-points) on 16 vCPUs (Intel Xeon), summing to 51 s.", "Our DFT code, r²SCAN+rVV10+SOC single point with band energies, 2 runs (12 atoms, 16 k-points): 16 s (bands at 11 k-points) and 23 s (with a search for the band edges over many further k-points) on 16 vCPUs (Intel Xeon).", "Together these used 37 vCPU-minutes."]}}